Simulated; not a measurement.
{"molecule": "SnH2F2", "what": "The cross section and rate for the ionisation of difluorodihydridotin by electrons, with its polarisability, in the gas", "formula": "H2F2Sn", "about": "Each species is calculated as one molecule in vacuum, in its lowest form found. Molecules are chosen to fill series, and some have never been made.", "series": ["The ions of MH2F2, in the gas", "The ions of SnF2X2, in the gas", "The ions of SnH2X2, in the gas", "The ions of SnHₙF2, in the gas", "The ions of SnH₄₋ₙFₙ, in the gas", "The ions of SnH2Fₙ, in the gas"], "method": {"structure": "The lowest form found of the neutral, a singlet, from starts that the learned potential OrbMol-v2 proposed. It was relaxed in ωB97X-D3(BJ), in PySCF.", "cross_section": "The binary-encounter-Bethe (BEB) model of Kim and Rudd (Phys. Rev. A 50, 3954), a formula with no fitted constant, on the binding and kinetic energies of Hartree–Fock orbitals from PySCF 2.15.1. Those are in def2-TZVP. The level with the largest share (88%) of the orbital that ωB97X-D3(BJ)'s ion lacks is moved to ωB97M-V's vertical ionisation energy, as is any that lies above that, and the others keep Hartree–Fock's energies, which are often too deep. The rates depend strongly on those levels, so they're rougher than the peak. It's the total over all the ions that a collision gives, but leaves out excitation followed by autoionisation. Orbitals of like energies are listed together. Atoms beyond Ne have that basis uncontracted, and SBKJC core potentials, after Huo and Kim (Chem. Phys. Lett. 319, 576). Ionisation from those cores is left out.", "on_G₀W₀'s_levels": "The same sum, on ωB97X-D3(BJ)'s orbitals in that basis, with their binding energies from PySCF's G₀W₀ (density-fitted, by analytic continuation), and with no level moved. Each estimates a band of the photoelectron spectrum, without spin–orbit coupling, though beyond about 20 eV a real band often breaks up into satellites. Levels that DFT puts deeper than 40 eV only keep DFT's energies, and are marked so. A level's make-up is Löwdin's, in the free atoms' orbitals.", "dipole_and_polarisability": "ωB97M-V without its VV10 term, in PySCF, with all electrons in x2c-TZVPPall and diffuse functions. The polarisability is the electronic part alone, from the dipole in small static fields."}, "checks_against_measurements": ["On 13 measured peak cross sections of main-group molecules (etchants, CO2 and halides of Si, Ga, Ge and Sn), BEB on Hartree–Fock's levels is off by a mean of 1.54 Å² (20.6%), and it misses the limits that were set beforehand (20% in values, 50% in their differences, and 85% of those with the right sign). Its mean signed error is -9.8%, and its largest is 3.71 Å². Its differences between related molecules are 38% off, and 10 of the 11 that are clearly not zero have the right sign. On those 13, BEB on G₀W₀'s levels is off by 22.7%, and misses the limits too. On 7 more (alcohols, oxides of nitrogen and C2H2), which are too few to judge, the two are off by 12.5% and 20.6%, or 16.1% and 19.5% with a rough value for SiMe4.", "The rates, and the cross sections away from the peak, aren't checked.", "On 240 measured photoelectron bands up to 20 eV, of 50 small closed-shell molecules with no metal (matched in order), G₀W₀ is off by a mean of 0.24 eV (1.6%) and at most 1.0 eV, which passes the limit of 3% that was set beforehand. On 58 measured first bands of closed shells, many with heavy atoms, G₀W₀ is off by a mean of 0.15 eV (1.3%) and at most 0.5 eV, which passes the limit of 3% that was set beforehand. Radicals' aren't checked.", "On 16 measured polarisabilities (of hydrides, halides, three metallocenes and OsO4), ωB97M-V is off by a mean of 0.31 Å³ (3.6%), which passes the limit of 6% that was set beforehand, as do its trends. It had no case like this one, so this counts as unchecked."], "vertical_ionisation_energy_eV": {"ωB97M-V": 12.57, "PBE0-D3(BJ)": 12.26, "r²SCAN-D4": 11.93, "B2GP-PLYP-D3(BJ)": 12.54, "CCSD(T)": 12.69}, "Hartree–Fock_orbitals_[binding_eV,kinetic_eV,electrons]": [[13.5, 21.9, 2, "moved to the ionisation energy"], [15.2, 47.2, 2], [16.4, 83.4, 4], [17.1, 73.9, 6], [20.0, 43.1, 2], [41.4, 104.1, 4], [714.3, 1013.5, 4]], "BEB_cross_section_Å²": {"15 eV": 0.226, "20 eV": 1.17, "30 eV": 3.11, "50 eV": 4.89, "70 eV": 5.5, "100 eV": 5.65, "200 eV": 4.86, "500 eV": 3.06, "1000 eV": 1.91}, "its_peak": {"eV": 93, "Å²": 5.66}, "BEB_rate_coefficient_for_Maxwellian_electrons_m³_per_s": {"kT = 2 eV": {"value": 3.5e-17, "with_the_methods'_highest_and_lowest_ionisation_energies": [3.3e-17, 4.8e-17]}, "kT = 3 eV": {"value": 4.5e-16, "with_the_methods'_highest_and_lowest_ionisation_energies": [4.3e-16, 5.5e-16]}, "kT = 5 eV": {"value": 4.2e-15, "with_the_methods'_highest_and_lowest_ionisation_energies": [4.2e-15, 4.7e-15]}, "kT = 10 eV": {"value": 2.9e-14, "with_the_methods'_highest_and_lowest_ionisation_energies": [2.9e-14, 3.1e-14]}}, "on_G₀W₀'s_levels": {"G₀W₀_levels_[binding_eV,kinetic_eV,electrons,make-up]": [[13.0, 39.4, 2, "51% H 1s, 34% F 2p"], [14.0, 68.8, 2, "77% F 2p"], [14.4, 84.6, 4, "99% F 2p"], [15.2, 55.1, 2, "62% F 2p, 21% Sn 5p"], [15.2, 62.8, 2, "74% F 2p"], [15.4, 77.4, 2, "92% F 2p"], [18.6, 32.9, 2, "39% Sn 5s, 31% F 2p"], [35.5, 104.6, 4, "91% F 2s"], [672.7, 1012.9, 4, "100% F 1s", "DFT's"]], "BEB_cross_section_Å²": {"15 eV": 0.2, "20 eV": 1.48, "30 eV": 3.58, "50 eV": 5.53, "70 eV": 6.2, "100 eV": 6.35, "200 eV": 5.45, "500 eV": 3.42, "1000 eV": 2.13}, "its_peak": {"eV": 92, "Å²": 6.36}, "BEB_rate_coefficient_for_Maxwellian_electrons_m³_per_s": {"kT = 2 eV": 3.7e-17, "kT = 3 eV": 5.2e-16, "kT = 5 eV": 5e-15, "kT = 10 eV": 3.4e-14}, "agreement": "Its first level, at 12.96 eV, is 3% above ωB97M-V's vertical ionisation energy. Its peak is 12% above that on Hartree–Fock's levels, and its rate at kT = 3 eV is 16% above theirs."}, "in_ωB97M-V": {"dipole_moment_D": 3.47, "mean_polarisability_Å³": 5.47}, "atoms_in_ωB97X-D3(BJ)_Å": "Sn 0.000 0.000 0.000; H 0.396 -1.628 0.187; H -0.001 0.777 -1.496; F 1.149 1.000 1.155; F -1.730 0.253 0.773", "run_times": ["ωB97X-D3(BJ) relaxations of a neutral species, with its vibrations, and its single points in four functionals and with spin–orbit coupling, and its ions at that structure, its Hartree–Fock orbitals and its dipole in small fields, in PySCF (5 atoms): 221 s on 4 vCPUs (AMD EPYC).", "ωB97X-D3(BJ) single points of a neutral and its cation, with the neutral's Hartree–Fock orbitals and G0W0 levels, in PySCF (5 atoms): 16 s on 4 vCPUs (Intel Xeon)."]}